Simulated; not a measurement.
{"formula": "YGa2", "space_group": "P6/mmm", "property": "relaxed structure and ground state", "method": {"name": "vdW-DF3-opt2", "program": "VASP 6.6.1", "in_general": "The crystal is relaxed with density functional theory in VASP, a plane-wave PAW code, using vdW-DF3-opt2, a nonlocal van der Waals functional, with spin. DFT starts from a learned potential's guess (PET-MAD or PET-OMat) where that lies near the starting structure, and from the starting structure too where the guess goes far. A few collinear magnetic orders are tried wherever a moment survives, and the relaxation keeps the starting symmetry unless such an order lowers it. All this is at 0 K, for perfectly ordered crystals, without zero-point energy, spin–orbit coupling or a Hubbard U. VASP gives the energies, forces and stresses, and our own optimiser moves the atoms and the cell, with the stress corrected for the finite cutoff."}, "structure": {"cell": {"a": 4.191, "c": 4.066}, "sites": [["Y", "1a", 0, 0, 0], ["Ga", "2d", "1/3", "2/3", 0.5]], "relaxed_in": "vdW-DF3-opt2", "starting_structure": "a measured one from the Crystallography Open Database", "before_relaxation": {"space_group": "P6/mmm", "cell": {"a": 4.217, "c": 4.111}, "sites": [["Y", "1a", 0, 0, 0], ["Ga", "2d", "1/3", "2/3", 0.5]]}}, "values": {"volume_Å3_per_atom": 20.62, "density_g_per_cm3": 6.13, "formation_energy_eV_per_atom": -0.689, "band_gap_eV": 0.0, "magnetic_order": "none"}, "measured": ["Measured at an unlisted temperature: a = 4.217 Å and c = 4.111 Å (Yatsenko et al., Journal of the Less-Common Metals 64, 185, 1979; COD 1523117). The relaxed volume is 2.3% smaller."], "notes_on_the_results": {"notes": ["Relaxed YGa₂: space group P6/mmm, 3 atoms in the primitive cell, 20.62 Å³ per atom, 6.13 g/cm³", "Neighbours: Y has 12 Ga at 3.16 Å. Ga has 3 Ga at 2.42 Å and 6 Y at 3.16 Å.", "Formation energy: −0.689 eV per atom, from hcp Y (space group P6_3/mmc) and α-Ga (space group Cmce).", "Magnetism: no moments. No lower state came from starting with parallel spins.", "Band gap (vdW-DF3-opt2): none, so it is a metal. The density of states at the Fermi level, averaged over about 0.1 eV, is 0.41 per eV per atom."]}, "run_times": {"this_calculation": ["VASP, vdW-DF3-opt2 single point, 3 runs (3 atoms, light settings): from 23 s (5×5×5 k-mesh, spin-polarised) to 40 s (8×8×8 k-mesh) on 16 vCPUs, summing to 96 s.", "The learned potential PET-OMat, finite-difference Hessian to precondition DFT's relaxation, 2 runs (3 atoms): 10 to 11 s each on 4 vCPUs (AMD EPYC).", "VASP, vdW-DF3-opt2 relaxation, 2 runs (3 atoms, 3 steps): 53 s (7×7×7 k-mesh) and 2.6 min (13×13×13 k-mesh) on 16 vCPUs.", "VASP, vdW-DF3-opt2 single point with band energies (3 atoms, 10×10×10 k-mesh, bands at 171 k-points): 48 s on 16 vCPUs (AMD EPYC).", "Together these used 95 vCPU-minutes."]}}